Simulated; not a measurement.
{"formula": "C8H18N8O4S2", "space_group": "P2_1/c", "property": "effective masses", "method": {"name": "r²SCAN+rVV10 without spin–orbit coupling or phonons, as the bare bands' conductivity masses, averaged over each edge's carriers at 300 K", "program": "The DFT code and BoltzTraP2 26.3.1"}, "notes": ["A carrier's mass is the harmonic mean over directions.", "The distance to the next band is the least at one k-point, among the states within 0.1 eV of the edge.", "Values are capped at 50 mₑ. A heavier mass is only rough, and the interpolation's noise can make it far too light.", "Coordinates of k are in the reciprocal axes of the conventional cell.", "The remaining notes are on the crystal's structure and ground state.", "In a crystal of molecules, the gap in r²SCAN+rVV10 was typically 35 to 45% narrower than by G₀W₀ in our tests."], "structure": {"cell": {"a": 13.257, "b": 5.18, "c": 11.373, "beta": 108.39}, "sites": [["C", "4e", 0.053, 0.0487, 0.4971], ["C", "4e", 0.095, 0.2162, 0.0763], ["C", "4e", 0.232, 0.6306, 0.3028], ["C", "4e", 0.3561, 0.2133, 0.9175], ["H", "4e", 0.048, 0.098, 0.4018], ["H", "4e", 0.0885, 0.6556, 0.3367], ["H", "4e", 0.1137, 0.6022, 0.0255], ["H", "4e", 0.1068, 0.6222, 0.7297], ["H", "4e", 0.2203, 0.0898, 0.9461], ["H", "4e", 0.2598, 0.6243, 0.6788], ["H", "4e", 0.3098, 0.1501, 0.5602], ["H", "4e", 0.3649, 0.6544, 0.2544], ["H", "4e", 0.4269, 0.0144, 0.5472], ["O", "4e", 0.0423, 0.119, 0.1394], ["O", "4e", 0.1845, 0.1279, 0.0756], ["N", "4e", 0.1371, 0.726, 0.2903], ["N", "4e", 0.2662, 0.0623, 0.8879], ["N", "4e", 0.2894, 0.7208, 0.2357], ["N", "4e", 0.3616, 0.1277, 0.5112], ["S", "4e", 0.4477, 0.2081, 0.8435]], "relaxed_in": "r²SCAN+rVV10", "starting_structure": "a measured one from the Crystallography Open Database"}, "values": {"electron_mass_mₑ": 5.7, "electron_masses_by_direction_mₑ": {"along c": 2.8, "along b": 6.3, "normal to the bc plane": "over 50"}, "electron_density_of_states_mass_mₑ": 7.7, "effective_density_of_conduction_states_at_300_K_per_cm3": 5.4e+20, "conduction_bottom_at": "near k = (0, 0.44, 0)", "distance_to_the_next_conduction_band_eV": 0.0, "hole_mass_mₑ": 5.3, "hole_masses_by_direction_mₑ": {"along c": 2.1, "along b": 11, "normal to the bc plane": "over 50"}, "hole_density_of_states_mass_mₑ": 6.7, "effective_density_of_valence_states_at_300_K_per_cm3": 4.4e+20, "valence_top_at": "zone-boundary point k = (0.5, 0, 0)", "distance_to_the_next_valence_band_eV": 0.0}, "ground_state": {"method": "r²SCAN+rVV10", "program": "dft", "energy_above_hull_meV_per_atom": 70, "magnetic_order": "none"}, "notes_on_the_results": {"notes": ["Electrons, whose edge lies at a point near k = (0, 0.44, 0): 2.77 mₑ along c, 6.33 along b and 180 normal to the bc plane, with a harmonic mean of 5.72. Their density-of-states mass, with all bands and valleys, is 7.71 mₑ. At the edge's own wavevector, the next band lies 0.01 eV higher. Among the states within 0.1 eV of the edge, that vertical distance falls to zero.", "Holes, whose edge lies at the zone-boundary point k = (0.5, 0, 0): 2.10 mₑ along c, 10.9 along b and 290 normal to the bc plane, with a harmonic mean of 5.25. Their density-of-states mass, with all bands and valleys, is 6.72 mₑ. At the edge's own wavevector, the next band lies 0.10 eV lower. Among the states within 0.1 eV of the edge, that vertical distance falls to zero."], "on_the_method": {"known_error": "We have no test on crystals of molecules or on bands as narrow as its electrons' and holes', whose masses depend strongly on the functional, and whose real carriers often hop as small polarons."}}, "run_times": {"this_property": ["r²SCAN+rVV10 single point with band energies, 7 runs (80 atoms, 16 k-points): from 8 s (bands at 1 k-point) to 3.0 min (bands at 320 k-points) on 16 vCPUs, summing to 10 min.", "BoltzTraP2, band interpolation and Boltzmann transport (80 atoms, 10 bands, 453 irreducible k-points): 10 s on 4 vCPUs (Intel Xeon).", "Together these used 2.8 vCPU-hours."]}}